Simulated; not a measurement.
{"formula": "AcIrBeN", "space_group": "P4/nmm", "property": "relaxed structure and formation energy", "method": {"name": "r²SCAN", "program": "dft", "known_error": "On compounds other than oxides and halides in our tests, it missed measured formation enthalpies by 0.06 eV per atom and volumes by 1.6% on average."}, "notes": ["A learned potential took the relaxation's first steps, and DFT finished it. No distortion of lower symmetry was looked for, except any that an order of spins or orbitals brings, so the crystal may be unstable against one.", "The values with spin–orbit coupling rest on a further run, with no atom moved. All the others leave it out.", "The hull is built from a list of measured and predicted phases of these elements, in the same method. Most of those were relaxed by a learned potential and then loosely by DFT, which in a few left the potential's cell as it was.", "In our tests the cohesive energies of 22 transition metals missed by 0.4 eV per atom on average, and a compound carries its elements' errors in proportion.", "The states at the Fermi level are averaged over about 0.1 eV.", "The formation energy is relative to fcc Ac, fcc Ir, hcp Be and N₂ molecules.", "Our list of phases has no other structure of this formula, so none was compared.", "Actinium has no stable isotope, so this crystal is radioactive."], "structure": {"origin_choice": 2, "cell": {"a": 3.903, "c": 8.361}, "sites": [["Ac", "2c", 0.25, 0.25, 0.3312], ["Ir", "2a", 0.75, 0.25, 0], ["Be", "2c", 0.25, 0.25, 0.8396], ["N", "2c", 0.25, 0.25, 0.6444]], "relaxed_in": "r²SCAN", "before_relaxation": {"source": "a calculated one from the Alexandria database", "space_group": "P4/nmm", "origin_choice": 2, "cell": {"a": 3.913, "c": 8.396}, "sites": [["Ac", "2c", 0.25, 0.25, 0.3311], ["Ir", "2a", 0.75, 0.25, 0], ["Be", "2c", 0.25, 0.25, 0.8379], ["N", "2c", 0.25, 0.25, 0.6433]]}}, "values": {"formation_energy_eV_per_atom": -1.011, "energy_above_hull_meV_per_atom": 0, "cohesive_energy_eV_per_atom": 5.82, "band_gap_eV": 0.0, "states_at_fermi_level_per_eV_per_atom": 0.27, "unenhanced_sommerfeld_coefficient_mJ_per_K2_per_mol_of_atoms": 0.63, "density_g_per_cm3": 11.53, "volume_Å3_per_atom": 15.92, "magnetic_order": "none", "formation_energy_with_spin_orbit_eV_per_atom": -1.008, "band_gap_with_spin_orbit_eV": 0.0, "states_at_fermi_level_with_spin_orbit_per_eV_per_atom": 0.33, "dimensions_of_bonding": 3, "is_polar": false, "nearest_neighbours_Å": {"Be–N": 1.63, "Ir–Be": 2.37, "Ac–N": 2.62}, "neighbours": {"Ac": "5 N (1 at 2.62 and 4 at 2.77 Å), 4 Be at 3.11 Å, 4 Ir at 3.39 Å and 8 Ac (4 at 3.90 and 4 at 3.95 Å)", "Ir": "4 Be at 2.37 Å, 4 Ir at 2.76 Å and 4 Ac at 3.39 Å", "Be": "1 N at 1.63 Å, 4 Ir at 2.37 Å and 4 Ac at 3.11 Å", "N": "1 Be at 1.63 Å and 5 Ac (1 at 2.62 and 4 at 2.77 Å) [NBeAc₅ octahedron, angles 86 to 94°]"}, "shortest_distances_of_other_pairs_Å": {"Be–Be": 3.85}, "lowest_mixture_of_other_formulas": [{"formula": "Be3N2", "space_group": "Ia-3", "share_of_atoms": 0.417, "formation_energy_eV_per_atom": -1.219, "structure_is_from": "the Materials Project"}, {"formula": "AcIr2", "space_group": "Fd-3m", "share_of_atoms": 0.306, "formation_energy_eV_per_atom": -0.616, "structure_is_by_analogy": true}, {"formula": "AcN", "space_group": "P6_3mc", "share_of_atoms": 0.167, "formation_energy_eV_per_atom": -1.291, "structure_is_from": "the Materials Project"}, {"formula": "Ac7Ir5", "space_group": "C2/m", "share_of_atoms": 0.111, "formation_energy_eV_per_atom": -0.677, "structure_is_from": "Alexandria"}], "energy_above_that_mixture_meV_per_atom": -24}, "notes_on_the_results": {"notes": ["Through its 5 N, Ac shares edges with 8 Ac, and corners with 4 Ac (Ac–N–Ac 172°). That count leaves out Ir and Be.", "The relaxed crystal is itself among the listed phases, one from Alexandria.", "Weak moments appear on a coarse mesh of k-points, but not on the finest."]}, "run_times": {"relaxation_and_ground_state": ["The learned potential PET-MAD, first guess at the structure, which DFT may not use (8 atoms): 10 s on 4 vCPUs (AMD EPYC).", "r²SCAN single point, 11 runs (8 atoms): from 14 s (72 k-points, spin-polarised) to 84 s (294 k-points, spin-polarised, light settings) on 4 vCPUs (Intel Xeon), summing to 7.5 min.", "r²SCAN single point, 3 runs (16 atoms, spin-polarised, light settings): from 27 s (150 k-points) to 49 s (147 k-points) on 16 vCPUs (Intel Xeon), summing to 1.8 min.", "r²SCAN relaxation, 2 runs (8 atoms): 34 s (648 k-points, 6 steps) and 44 s (294 k-points, spin-polarised, 7 steps) on 16 vCPUs (Intel Xeon).", "r²SCAN single point with band energies (8 atoms, 384 k-points, bands at 164 k-points): 30 s on 4 vCPUs (Intel Xeon).", "r²SCAN single point with density of states (8 atoms, 144 k-points, 1,152-point k-mesh for the density of states): 17 s on 4 vCPUs (Intel Xeon).", "r²SCAN+SOC single point with density of states (8 atoms, 144 k-points, 1,152-point k-mesh for the density of states): 50 s on 16 vCPUs (Intel Xeon).", "Together these used 97 vCPU-minutes."]}}